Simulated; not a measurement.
{"material": "ScRu on SiGe(001)", "family": "metallic compounds on silicon and germanium", "design": {"semiconductor": "SiGe", "face": "(001)", "contact": "ScRu"}, "name": "ScRu on SiGe(001)", "semiconductor": "SiGe", "semiconductor_face": "(001)", "contact": "ScRu", "contact_structure": "relaxed from COD 1523180", "contact_space_group": "Pm-3m", "spin": "none, so any magnetic order is left out", "terminating_element": null, "segregated_element": null, "method": "Periodic cells of alternating semiconductor and contact, each with two interfaces and its own orientation of the contact, which takes the strain. The learned potential PET-MAD chose each cell's endings and arrangement. Our DFT code then relaxed all but the semiconductor's middle in r²SCAN (PAW, 480 eV). A barrier joins r²SCAN's Fermi level to the bulk's HSE06 band edges through the electrostatic potential in that middle, with spin–orbit coupling in the valence edge. It and the interface energy are means of the cell's two interfaces. The interface energy is against the bulk semiconductor and the strained contact, whose strain energy is the learned potential's, at the chemical potentials given, which are in the middle of any range that is left free, and against the pure element for any added atoms. That with no reservoir has each cell at the potentials that favour it least, of those that the two crystals allow. A relaxation has settled once its forces are under 0.12 eV/Å and the next step promises under 0.03 eV, or once they are under 0.35 eV/Å and two steps have gained under 0.03 eV.", "check_against_measurements": {"summary": "This method failed its comparison with measurements on such contacts. Against published barriers of 12 compound contacts on Si and Ge, half of them sputtered nitrides and most with one reading, it was 0.30 eV off (root mean square). The difference between two contacts was 0.36 eV off, which is worse than the 0.26 eV of predicting none, and had the right sign in only 7 of 18 pairs that differ by 0.2 eV or more. Three of the nitrides, including the worst miss, had an amorphous layer at the interface, which the calculation lacks, but it fails without them too. SiGe and interface energies are unchecked. So these values are this method's, and aren't known to be a real contact's.", "properties": {}}, "notes": ["every interface is clean and at 0 K; the search lets the outer 3 to 4 Å of each crystal mix, which for a reactive metal can take up most or all of the contact, as that may be only 11 Å thick", "the search is short and can miss the lowest arrangement, and the barriers have no image lowering or band bending", "the k-mesh is shifted to leave out the zone's centre, so states at a band's very edge aren't sampled; a negative barrier means that the Fermi level lies in the band, and its size is rough", "VASP supplied the band edges' small steps from the k-mesh to the true extrema, and the spin–orbit shift", "SiGe is an ordered crystal, which stands for the alloy with equal parts"], "caution": "Some of these results are doubtful; see the notes after them.", "electron_barrier_eV": 0.56, "hole_barrier_eV": 0.48, "hse06_band_gap_eV": 1.03, "interface_energy_J_per_m2": -0.43, "interface_energy_with_no_reservoir_J_per_m2": -0.21, "values_are": "means over the cells", "cells_without_a_result": 0, "barrier_standard_error_eV": 0.14, "barrier_standard_error_is": "from these cells' scatter", "chemical_potentials_against_the_elements_eV": {"Si": 0.01, "Ge": 0.01, "Sc": -0.58, "Ru": -0.58}, "cells": [{"contact_face": "(100)", "contact_strains_percent": [-2.9, -2.9], "area_angstrom2": 76.9, "formula": "Ge41Ru32Sc36Si43", "electron_barrier_eV": 0.83, "hole_barrier_eV": 0.2, "interface_energy_J_per_m2": -0.5, "rough_electron_barriers_at_the_semiconductors_upper_and_lower_faces_from_the_field_in_its_middle_eV": [0.92, 0.74], "k_mesh": [4, 4, 1], "largest_force_eV_per_angstrom": 0.116, "relaxation_settled": true, "thickest_mixed_layer_angstrom": 2.3, "contact_atoms": 68, "contact_atoms_over_3.6_angstrom_from_the_semiconductors": 35, "structure_from_the_learned_potential": {"lattice_angstrom": [[3.921, 7.841, 0.0], [-7.841, 3.921, 0.0], [1.428, -5.525, 37.519]], "species": ["Sc", "Sc", "Sc", "Sc", "Sc", "Sc", "Sc", "Sc", "Ru", "Ru", "Ru", "Ru", "Ru", "Ru", "Ru", "Ru", "Si", "Si", "Si", "Sc", "Sc", "Sc", "Sc", "Sc", "Si", "Ge", "Sc", "Ge", "Ge", "Ge", "Ge", "Si", "Ge", "Si", "Si", "Si", "Si", "Si", "Ge", "Ge", "Ge", "Ge", "Ge", "Si", "Si", "Si", "Si", "Si", "Ge", "Ge", "Ge", "Ge", "Ge", "Si", "Si", "Si", "Si", "Si", "Ge", "Ge", "Ge", "Ge", "Ge", "Si", "Si", "Si", "Si", "Si", "Ge", "Ge", "Ge", "Ge", "Ge", "Si", "Si", "Si", "Si", "Si", "Ge", "Ge", "Ge", "Ge", "Ge", "Si", "Si", "Si", "Si", "Si", "Ge", "Ge", "Ge", "Ge", "Ge", "Si", "Si", "Si", "Si", "Si", "Ge", "Ge", "Ge", "Ge", "Ge", "Si", "Sc", "Sc", "Sc", "Sc", "Sc", "Sc", "Si", "Si", "Ru", "Ru", "Ru", "Ru", "Ru", "Ru", "Ru", "Ru", "Sc", "Sc", "Sc", "Sc", "Sc", "Sc", "Sc", "Sc", "Ru", "Ru", "Ru", "Ru", "Ru", "Ru", "Ru", "Ru", "Sc", "Sc", "Sc", "Sc", "Sc", "Sc", "Sc", "Sc", "Ru", "Ru", "Ru", "Ru", "Ru", "Ru", "Ru", "Ru"], "cartesian_positions_angstrom": [[-4.669, 4.276, -16.661], [-3.708, 11.14, -16.599], [-2.696, 8.209, -16.584], [0.209, 9.175, -16.493], [-0.734, 2.327, -16.466], [-5.69, 7.23, -16.453], [1.177, 6.231, -16.394], [-1.673, 5.269, -16.394], [-3.66, 6.249, -14.918], [-2.696, 3.336, -14.856], [2.168, 8.178, -14.826], [-4.649, 9.176, -14.812], [-6.583, 5.18, -14.774], [-1.821, 10.203, -14.728], [-0.769, 7.268, -14.51], [0.244, 4.255, -14.421], [-4.583, 4.331, -13.89], [-3.795, 11.117, -13.784], [-2.796, 8.196, -13.757], [0.151, 9.518, -13.278], [-0.688, 2.019, -13.222], [-5.32, 7.052, -13.142], [1.384, 6.318, -13.068], [-1.972, 5.239, -13.066], [0.297, 4.042, -11.82], [-0.806, 7.656, -11.645], [-6.005, 3.862, -11.588], [-3.279, 7.914, -11.334], [0.072, 1.904, -10.513], [-3.942, 5.618, -10.514], [-4.005, 2.104, -10.497], [-3.879, 10.021, -10.41], [-0.044, 5.783, -10.255], [-1.97, 1.961, -9.149], [-5.855, 5.894, -9.043], [2.036, 5.933, -9.047], [-1.995, 9.868, -8.987], [-2.064, 5.78, -8.974], [1.96, 7.888, -7.669], [-5.852, 7.874, -7.659], [-1.973, 7.826, -7.659], [-1.973, 3.837, -7.616], [-5.875, 3.962, -7.579], [-0.004, 7.842, -6.267], [-3.914, 3.915, -6.217], [-3.912, 7.843, -6.247], [-0.019, 0.015, -6.24], [0.013, 3.914, -6.261], [-3.921, 1.96, -4.852], [-3.921, 5.881, -4.852], [-3.921, 9.802, -4.852], [0.0, 1.96, -4.852], [0.0, 5.881, -4.852], [1.96, 5.881, -3.465], [-1.96, 1.96, -3.465], [-1.96, 5.881, -3.465], [-1.96, 9.802, -3.465], [-5.881, 5.881, -3.465], [1.96, 7.841, -2.079], [-1.96, 3.921, -2.079], [-1.96, 7.841, -2.079], [-5.881, 3.921, -2.079], [1.96, 3.921, -2.079], [-3.921, 7.841, -0.693], [0.0, 0.0, -0.693], [0.0, 3.921, -0.693], [0.0, 7.841, -0.693], [-3.921, 3.921, -0.693], [-3.921, 9.802, 0.693], [0.0, 1.96, 0.693], [0.0, 5.881, 0.693], [-3.921, 1.96, 0.693], [-3.921, 5.881, 0.693], [-1.96, 5.881, 2.079], [-1.96, 9.802, 2.079], [-5.881, 5.881, 2.079], [1.96, 5.881, 2.079], [-1.96, 1.96, 2.079], [-1.96, 7.841, 3.465], [-5.881, 3.921, 3.465], [1.96, 3.921, 3.465], [1.96, 7.841, 3.465], [-1.96, 3.921, 3.465], [0.0, 3.921, 4.852], [0.0, 7.841, 4.852], [-3.921, 3.921, 4.852], [-3.921, 7.841, 4.852], [0.0, 0.0, 4.852], [0.039, 5.882, 6.257], [-3.957, 1.956, 6.281], [-3.965, 5.873, 6.252], [-3.889, 9.765, 6.214], [0.012, 1.999, 6.215], [-1.967, 5.925, 7.594], [-1.939, 1.972, 7.608], [-5.934, 5.856, 7.694], [2.04, 5.9, 7.656], [-2.004, 9.726, 7.716], [-2.154, 3.961, 8.918], [-6.554, 3.863, 8.971], [2.511, 7.89, 8.949], [-5.674, 7.85, 9.091], [-1.84, 7.751, 9.102], [-0.004, 4.485, 10.072], [0.716, 6.928, 11.136], [-2.204, 5.705, 11.179], [-1.581, 2.506, 11.224], [-5.113, 4.583, 11.3], [-3.346, 8.549, 11.283], [3.724, 7.623, 11.462], [1.774, 3.616, 11.759], [-0.352, 9.564, 11.942], [-0.253, 4.612, 12.571], [0.704, 1.739, 12.83], [-4.197, 6.587, 12.835], [-1.279, 7.597, 12.855], [2.616, 5.618, 12.835], [-3.247, 3.644, 12.881], [-2.236, 10.505, 12.925], [1.61, 8.575, 12.934], [0.675, 6.579, 14.479], [-1.27, 2.696, 14.501], [-5.198, 4.652, 14.554], [-2.232, 5.609, 14.527], [-3.255, 8.551, 14.541], [1.658, 3.658, 14.576], [3.624, 7.585, 14.636], [-0.314, 9.541, 14.697], [-1.289, 7.559, 16.16], [-0.298, 4.634, 16.128], [2.637, 5.615, 16.156], [-4.214, 6.593, 16.152], [-3.233, 3.671, 16.169], [1.668, 8.553, 16.169], [0.68, 1.699, 16.179], [-2.274, 10.525, 16.214], [-2.271, 5.619, 17.764], [-1.285, 2.674, 17.761], [1.666, 3.657, 17.786], [-5.201, 4.642, 17.818], [-0.303, 9.54, 17.825], [0.685, 6.601, 17.738], [3.618, 7.577, 17.839], [-3.249, 8.557, 17.798], [-1.298, 7.594, 19.403], [-0.3, 4.625, 19.366], [2.663, 5.609, 19.433], [-4.246, 6.599, 19.442], [-3.272, 3.65, 19.432], [1.668, 8.564, 19.423], [0.692, 1.683, 19.45], [-2.267, 10.525, 19.47]]}, "structure_relaxed_in_r2scan": {"lattice_angstrom": [[3.921, 7.841, 0.0], [-7.841, 3.921, 0.0], [1.473, -5.478, 37.556]], "species": ["Sc", "Sc", "Sc", "Sc", "Sc", "Sc", "Sc", "Sc", "Ru", "Ru", "Ru", "Ru", "Ru", "Ru", "Ru", "Ru", "Si", "Si", "Si", "Sc", "Sc", "Sc", "Sc", "Sc", "Si", "Ge", "Sc", "Ge", "Ge", "Ge", "Ge", "Si", "Ge", "Si", "Si", "Si", "Si", "Si", "Ge", "Ge", "Ge", "Ge", "Ge", "Si", "Si", "Si", "Si", "Si", "Ge", "Ge", "Ge", "Ge", "Ge", "Si", "Si", "Si", "Si", "Si", "Ge", "Ge", "Ge", "Ge", "Ge", "Si", "Si", "Si", "Si", "Si", "Ge", "Ge", "Ge", "Ge", "Ge", "Si", "Si", "Si", "Si", "Si", "Ge", "Ge", "Ge", "Ge", "Ge", "Si", "Si", "Si", "Si", "Si", "Ge", "Ge", "Ge", "Ge", "Ge", "Si", "Si", "Si", "Si", "Si", "Ge", "Ge", "Ge", "Ge", "Ge", "Si", "Sc", "Sc", "Sc", "Sc", "Sc", "Sc", "Si", "Si", "Ru", "Ru", "Ru", "Ru", "Ru", "Ru", "Ru", "Ru", "Sc", "Sc", "Sc", "Sc", "Sc", "Sc", "Sc", "Sc", "Ru", "Ru", "Ru", "Ru", "Ru", "Ru", "Ru", "Ru", "Sc", "Sc", "Sc", "Sc", "Sc", "Sc", "Sc", "Sc", "Ru", "Ru", "Ru", "Ru", "Ru", "Ru", "Ru", "Ru"], "cartesian_positions_angstrom": [[-4.677, 4.258, -16.623], [-3.716, 11.118, -16.573], [-2.71, 8.176, -16.572], [0.198, 9.148, -16.485], [-0.749, 2.3, -16.476], [-5.71, 7.208, -16.462], [1.172, 6.211, -16.389], [-1.673, 5.241, -16.384], [-3.66, 6.222, -14.897], [-2.696, 3.314, -14.825], [2.156, 8.159, -14.788], [-4.66, 9.151, -14.787], [-6.595, 5.158, -14.771], [-1.82, 10.184, -14.75], [-0.76, 7.244, -14.51], [0.241, 4.222, -14.458], [-4.59, 4.31, -13.837], [-3.789, 11.099, -13.742], [-2.784, 8.166, -13.746], [0.138, 9.527, -13.245], [-0.681, 1.988, -13.2], [-5.308, 7.016, -13.123], [1.394, 6.292, -13.051], [-1.984, 5.202, -13.025], [0.311, 4.023, -11.812], [-0.794, 7.63, -11.618], [-6.031, 3.859, -11.571], [-3.274, 7.902, -11.324], [0.042, 1.898, -10.491], [-3.938, 5.632, -10.494], [-4.008, 2.075, -10.484], [-3.896, 9.996, -10.393], [-0.026, 5.76, -10.237], [-1.978, 1.956, -9.113], [-5.872, 5.911, -9.028], [2.043, 5.919, -9.007], [-1.998, 9.837, -8.965], [-2.057, 5.791, -8.965], [1.965, 7.878, -7.645], [-5.859, 7.862, -7.632], [-1.969, 7.819, -7.634], [-1.984, 3.849, -7.606], [-5.874, 3.96, -7.596], [0.001, 7.841, -6.252], [-3.924, 3.916, -6.217], [-3.914, 7.841, -6.232], [-0.006, 0.014, -6.239], [0.004, 3.915, -6.251], [-3.921, 1.96, -4.852], [-3.921, 5.881, -4.852], [-3.921, 9.802, -4.852], [0.0, 1.96, -4.852], [0.0, 5.881, -4.852], [1.96, 5.881, -3.465], [-1.96, 1.96, -3.465], [-1.96, 5.881, -3.465], [-1.96, 9.802, -3.465], [-5.881, 5.881, -3.465], [1.96, 7.841, -2.079], [-1.96, 3.921, -2.079], [-1.96, 7.841, -2.079], [-5.881, 3.921, -2.079], [1.96, 3.921, -2.079], [-3.921, 7.841, -0.693], [0.0, 0.0, -0.693], [0.0, 3.921, -0.693], [0.0, 7.841, -0.693], [-3.921, 3.921, -0.693], [-3.921, 9.802, 0.693], [0.0, 1.96, 0.693], [0.0, 5.881, 0.693], [-3.921, 1.96, 0.693], [-3.921, 5.881, 0.693], [-1.96, 5.881, 2.079], [-1.96, 9.802, 2.079], [-5.881, 5.881, 2.079], [1.96, 5.881, 2.079], [-1.96, 1.96, 2.079], [-1.96, 7.841, 3.465], [-5.881, 3.921, 3.465], [1.96, 3.921, 3.465], [1.96, 7.841, 3.465], [-1.96, 3.921, 3.465], [0.0, 3.921, 4.852], [0.0, 7.841, 4.852], [-3.921, 3.921, 4.852], [-3.921, 7.841, 4.852], [0.0, 0.0, 4.852], [0.058, 5.887, 6.244], [-3.942, 1.954, 6.288], [-3.993, 5.867, 6.235], [-3.918, 9.774, 6.198], [0.013, 2.002, 6.226], [-1.965, 5.871, 7.528], [-1.927, 1.962, 7.63], [-5.935, 5.866, 7.706], [2.035, 5.912, 7.662], [-2.032, 9.773, 7.683], [-2.13, 3.968, 8.941], [-6.579, 3.886, 8.993], [2.538, 7.882, 8.974], [-5.579, 7.868, 9.095], [-2.255, 7.725, 8.98], [0.029, 4.534, 10.114], [0.801, 6.935, 11.215], [-2.197, 5.757, 11.199], [-1.566, 2.556, 11.249], [-5.096, 4.58, 11.33], [-3.364, 8.584, 11.298], [3.751, 7.678, 11.479], [1.79, 3.666, 11.74], [-0.309, 9.584, 11.993], [-0.234, 4.66, 12.608], [0.728, 1.775, 12.846], [-4.179, 6.609, 12.841], [-1.266, 7.618, 12.888], [2.638, 5.669, 12.864], [-3.203, 3.7, 12.928], [-2.214, 10.533, 12.979], [1.653, 8.618, 12.993], [0.711, 6.611, 14.547], [-1.236, 2.727, 14.548], [-5.165, 4.671, 14.605], [-2.203, 5.643, 14.594], [-3.228, 8.574, 14.59], [1.689, 3.68, 14.586], [3.665, 7.614, 14.693], [-0.282, 9.564, 14.74], [-1.257, 7.586, 16.197], [-0.264, 4.66, 16.161], [2.664, 5.638, 16.198], [-4.188, 6.62, 16.187], [-3.197, 3.693, 16.201], [1.702, 8.576, 16.207], [0.714, 1.734, 16.209], [-2.238, 10.55, 16.242], [-2.233, 5.639, 17.822], [-1.249, 2.694, 17.814], [1.691, 3.671, 17.821], [-5.17, 4.667, 17.863], [-0.275, 9.566, 17.865], [0.715, 6.618, 17.8], [3.659, 7.599, 17.886], [-3.219, 8.578, 17.838], [-1.258, 7.615, 19.463], [-0.266, 4.652, 19.448], [2.689, 5.629, 19.48], [-4.211, 6.62, 19.493], [-3.234, 3.676, 19.481], [1.697, 8.583, 19.472], [0.722, 1.71, 19.497], [-2.232, 10.551, 19.514]]}}, {"contact_face": "(111)", "contact_strains_percent": [4.2, 0.2], "area_angstrom2": 92.2, "formula": "Ge54Ru33Sc37Si62", "electron_barrier_eV": 0.46, "hole_barrier_eV": 0.58, "interface_energy_J_per_m2": -0.34, "rough_electron_barriers_at_the_semiconductors_upper_and_lower_faces_from_the_field_in_its_middle_eV": [0.6, 0.32], "k_mesh": [4, 2, 1], "largest_force_eV_per_angstrom": 0.105, "relaxation_settled": true, "thickest_mixed_layer_angstrom": 2.4, "contact_atoms": 70, "contact_atoms_over_3.6_angstrom_from_the_semiconductors": 37, "structure_from_the_learned_potential": {"lattice_angstrom": [[-7.841, 0.0, 0.0], [-3.921, -11.762, 0.0], [-2.533, -4.632, 39.407]], "species": ["Sc", "Sc", "Sc", "Sc", "Sc", "Ru", "Ru", "Ru", "Ru", "Ru", "Sc", "Sc", "Sc", "Sc", "Sc", "Si", "Ru", "Ru", "Ru", "Si", "Si", "Si", "Si", "Si", "Sc", "Sc", "Ge", "Ge", "Ge", "Ge", "Ge", "Ge", "Si", "Si", "Si", "Si", "Si", "Si", "Ge", "Ge", "Ge", "Ge", "Ge", "Ge", "Si", "Si", "Si", "Si", "Si", "Si", "Ge", "Ge", "Ge", "Ge", "Ge", "Ge", "Si", "Si", "Si", "Si", "Si", "Si", "Ge", "Ge", "Ge", "Ge", "Ge", "Ge", "Si", "Si", "Si", "Si", "Si", "Si", "Ge", "Ge", "Ge", "Ge", "Ge", "Ge", "Si", "Si", "Si", "Si", "Si", "Si", "Ge", "Ge", "Ge", "Ge", "Ge", "Ge", "Si", "Si", "Si", "Si", "Si", "Si", "Ge", "Ge", "Ge", "Ge", "Ge", "Ge", "Si", "Si", "Si", "Si", "Si", "Si", "Ge", "Ge", "Ge", "Ge", "Ge", "Ge", "Si", "Si", "Si", "Si", "Si", "Si", "Ge", "Ge", "Ge", "Ge", "Ge", "Ge", "Si", "Si", "Si", "Si", "Sc", "Sc", "Si", "Si", "Sc", "Sc", "Sc", "Ru", "Si", "Si", "Ru", "Ru", "Ru", "Ru", "Sc", "Sc", "Sc", "Sc", "Sc", "Ru", "Ru", "Ru", "Ru", "Ru", "Sc", "Sc", "Sc", "Sc", "Sc", "Ru", "Ru", "Ru", "Ru", "Ru", "Sc", "Sc", "Sc", "Sc", "Sc", "Ru", "Ru", "Ru", "Ru", "Ru", "Sc", "Sc", "Sc", "Sc", "Sc", "Ru", "Ru", "Ru", "Ru", "Ru"], "cartesian_positions_angstrom": [[-3.074, -6.31, -15.752], [-10.92, -11.002, -15.714], [-3.196, -1.643, -15.623], [-6.876, -8.643, -15.628], [-7.067, -3.956, -15.591], [-0.599, -1.694, -14.707], [-8.222, -6.272, -14.7], [-8.343, -10.974, -14.667], [-4.525, -3.863, -14.571], [-4.283, -8.744, -14.432], [-9.486, -8.484, -13.985], [-5.651, -11.096, -13.851], [-5.499, -6.209, -13.723], [-2.017, -4.195, -13.716], [-5.931, -1.489, -13.683], [-10.782, -10.598, -12.925], [-3.24, -1.505, -12.757], [-7.001, -8.685, -12.703], [-7.206, -3.958, -12.61], [-0.897, -1.944, -12.497], [-7.958, -6.465, -12.446], [-8.17, -11.037, -12.4], [-4.748, -3.735, -12.28], [-4.725, -8.433, -12.15], [-9.95, -7.806, -10.972], [-2.099, -0.045, -10.723], [-4.063, -5.723, -10.739], [-3.892, -10.033, -10.472], [-3.845, -2.282, -10.457], [-7.765, -9.576, -10.451], [-7.68, -2.52, -10.403], [-7.831, -5.221, -10.382], [-2.067, -5.697, -9.168], [-5.857, -5.803, -9.113], [-5.77, -1.988, -9.065], [-9.767, -9.8, -9.05], [-1.88, -2.18, -9.0], [-5.851, -9.768, -8.927], [-9.826, -7.759, -7.731], [-5.86, -0.024, -7.67], [-5.889, -7.745, -7.653], [-1.956, -0.076, -7.632], [-5.841, -3.915, -7.624], [-1.988, -3.986, -7.492], [-7.869, -7.821, -6.284], [-7.8, -3.933, -6.229], [-3.919, -7.819, -6.273], [-3.955, -3.921, -6.188], [-3.919, -0.012, -6.25], [0.016, -0.005, -6.262], [-7.841, -5.881, -4.852], [-7.841, -1.96, -4.852], [-3.921, -5.881, -4.852], [-3.921, -1.96, -4.852], [-7.841, -9.802, -4.852], [-3.921, -9.802, -4.852], [-5.881, -9.802, -3.465], [-5.881, -5.881, -3.465], [-9.802, -9.802, -3.465], [-1.96, -5.881, -3.465], [-1.96, -1.96, -3.465], [-5.881, -1.96, -3.465], [-5.881, -7.841, -2.079], [-5.881, -3.921, -2.079], [-9.802, -7.841, -2.079], [-1.96, -3.921, -2.079], [-5.881, -11.762, -2.079], [-9.802, -11.762, -2.079], [-3.921, -11.762, -0.693], [-3.921, -7.841, -0.693], [-7.841, -11.762, -0.693], [-7.841, -7.841, -0.693], [-7.841, -3.921, -0.693], [-3.921, -3.921, -0.693], [-3.921, -9.802, 0.693], [-3.921, -5.881, 0.693], [-7.841, -9.802, 0.693], [-7.841, -5.881, 0.693], [-7.841, -1.96, 0.693], [-3.921, -1.96, 0.693], [-5.881, -1.96, 2.079], [-9.802, -9.802, 2.079], [-1.96, -1.96, 2.079], [-5.881, -9.802, 2.079], [-5.881, -5.881, 2.079], [-1.96, -5.881, 2.079], [-9.802, -11.762, 3.465], [-9.802, -7.841, 3.465], [-5.881, -11.762, 3.465], [-5.881, -7.841, 3.465], [-5.881, -3.921, 3.465], [-1.96, -3.921, 3.465], [-3.921, -3.921, 4.852], [-7.841, -11.762, 4.852], [-7.841, -3.921, 4.852], [-3.921, -11.762, 4.852], [-3.921, -7.841, 4.852], [-7.841, -7.841, 4.852], [-3.935, -1.961, 6.25], [-7.831, -9.811, 6.24], [-7.825, -1.961, 6.235], [-3.929, -9.806, 6.243], [-3.922, -5.88, 6.249], [-7.838, -5.874, 6.238], [-1.948, -1.922, 7.599], [-9.799, -9.865, 7.611], [-9.793, -5.881, 7.628], [-5.89, -5.856, 7.645], [-5.884, -9.771, 7.655], [-5.893, -2.015, 7.671], [-9.82, -7.903, 8.948], [-1.97, -3.868, 8.965], [-5.823, -11.742, 9.027], [-5.869, -0.056, 9.048], [-5.919, -7.792, 9.046], [-5.9, -3.956, 9.126], [-3.909, -7.778, 10.342], [-3.87, -0.079, 10.397], [-7.92, -7.814, 10.423], [-3.856, -3.902, 10.431], [-7.939, -3.978, 10.464], [-11.732, -11.753, 10.485], [-3.418, -5.874, 11.723], [-7.871, -9.905, 11.747], [-3.923, -9.692, 11.768], [-8.674, -5.909, 11.786], [-3.767, -1.965, 11.886], [-7.944, -1.952, 11.892], [-5.799, -1.905, 13.189], [-5.835, -9.99, 13.273], [-5.277, -5.951, 13.276], [-9.818, -9.57, 13.349], [-7.44, -7.743, 13.392], [-7.457, -4.16, 13.537], [-1.944, -1.896, 13.725], [-10.83, -11.689, 14.012], [-8.066, -11.276, 14.588], [-4.122, -3.782, 14.656], [-4.145, -8.288, 14.643], [-5.256, -11.527, 14.987], [-8.305, -6.125, 15.33], [-7.985, -1.805, 15.381], [-9.323, -8.402, 15.391], [-1.466, -3.805, 15.523], [-5.725, -6.183, 15.539], [-5.652, -1.589, 15.542], [-6.841, -8.606, 16.461], [-2.968, -6.167, 16.608], [-2.875, -1.582, 16.609], [-10.704, -10.882, 16.612], [-6.789, -3.955, 16.71], [-8.117, -10.978, 17.237], [-4.226, -8.539, 17.281], [-4.214, -3.883, 17.336], [-8.182, -6.226, 17.582], [-8.127, -1.536, 17.586], [-5.511, -1.528, 18.411], [-5.538, -10.932, 18.306], [-9.458, -8.561, 18.366], [-5.567, -6.284, 18.415], [-1.632, -3.878, 18.455], [-10.775, -10.927, 19.21], [-6.877, -8.608, 19.187], [-2.959, -6.244, 19.255], [-6.868, -3.89, 19.319], [-2.916, -1.512, 19.252], [-4.274, -3.892, 20.171], [-8.16, -1.507, 20.243], [-8.153, -10.927, 20.13], [-4.283, -8.608, 20.156], [-8.206, -6.243, 20.282], [-5.54, -1.521, 21.096], [-5.571, -10.935, 21.037], [-9.521, -8.6, 21.085], [-5.61, -6.261, 21.106], [-1.679, -3.869, 21.094], [-3.038, -6.262, 21.95], [-6.877, -3.875, 21.977], [-2.972, -1.525, 21.949], [-10.769, -10.916, 21.925], [-6.933, -8.605, 21.96], [-4.299, -3.908, 22.944], [-8.171, -1.506, 22.912], [-8.174, -10.932, 22.97], [-4.359, -8.621, 22.976], [-8.302, -6.224, 22.996]]}, "structure_relaxed_in_r2scan": {"lattice_angstrom": [[-7.841, 0.0, 0.0], [-3.921, -11.762, 0.0], [-2.428, -4.606, 39.43]], "species": ["Sc", "Sc", "Sc", "Sc", "Sc", "Ru", "Ru", "Ru", "Ru", "Ru", "Sc", "Sc", "Sc", "Sc", "Sc", "Si", "Ru", "Ru", "Ru", "Si", "Si", "Si", "Si", "Si", "Sc", "Sc", "Ge", "Ge", "Ge", "Ge", "Ge", "Ge", "Si", "Si", "Si", "Si", "Si", "Si", "Ge", "Ge", "Ge", "Ge", "Ge", "Ge", "Si", "Si", "Si", "Si", "Si", "Si", "Ge", "Ge", "Ge", "Ge", "Ge", "Ge", "Si", "Si", "Si", "Si", "Si", "Si", "Ge", "Ge", "Ge", "Ge", "Ge", "Ge", "Si", "Si", "Si", "Si", "Si", "Si", "Ge", "Ge", "Ge", "Ge", "Ge", "Ge", "Si", "Si", "Si", "Si", "Si", "Si", "Ge", "Ge", "Ge", "Ge", "Ge", "Ge", "Si", "Si", "Si", "Si", "Si", "Si", "Ge", "Ge", "Ge", "Ge", "Ge", "Ge", "Si", "Si", "Si", "Si", "Si", "Si", "Ge", "Ge", "Ge", "Ge", "Ge", "Ge", "Si", "Si", "Si", "Si", "Si", "Si", "Ge", "Ge", "Ge", "Ge", "Ge", "Ge", "Si", "Si", "Si", "Si", "Sc", "Sc", "Si", "Si", "Sc", "Sc", "Sc", "Ru", "Si", "Si", "Ru", "Ru", "Ru", "Ru", "Sc", "Sc", "Sc", "Sc", "Sc", "Ru", "Ru", "Ru", "Ru", "Ru", "Sc", "Sc", "Sc", "Sc", "Sc", "Ru", "Ru", "Ru", "Ru", "Ru", "Sc", "Sc", "Sc", "Sc", "Sc", "Ru", "Ru", "Ru", "Ru", "Ru", "Sc", "Sc", "Sc", "Sc", "Sc", "Ru", "Ru", "Ru", "Ru", "Ru"], "cartesian_positions_angstrom": [[-3.162, -6.328, -15.795], [-11.025, -11.009, -15.795], [-3.231, -1.66, -15.661], [-6.99, -8.672, -15.66], [-7.136, -3.977, -15.642], [-0.632, -1.672, -14.742], [-8.28, -6.284, -14.736], [-8.486, -10.994, -14.63], [-4.545, -3.932, -14.704], [-4.379, -8.774, -14.559], [-9.574, -8.437, -13.976], [-5.721, -11.088, -13.885], [-5.545, -6.254, -13.713], [-2.064, -4.24, -13.75], [-5.966, -1.512, -13.781], [-10.765, -10.663, -13.101], [-3.308, -1.626, -12.739], [-7.075, -8.695, -12.728], [-7.228, -3.974, -12.587], [-0.968, -2.032, -12.533], [-8.037, -6.451, -12.467], [-8.11, -11.137, -12.371], [-4.824, -3.691, -12.46], [-4.756, -8.583, -12.272], [-9.981, -7.719, -10.946], [-2.08, -0.115, -10.691], [-3.975, -5.366, -10.592], [-3.87, -10.136, -10.585], [-3.765, -2.518, -10.434], [-7.783, -9.595, -10.492], [-7.689, -2.493, -10.436], [-7.833, -5.236, -10.384], [-2.019, -5.661, -9.062], [-5.853, -5.779, -9.1], [-5.748, -2.019, -9.094], [-9.797, -9.824, -9.101], [-1.825, -2.18, -8.934], [-5.845, -9.763, -8.975], [-9.828, -7.789, -7.731], [-5.832, -0.031, -7.702], [-5.878, -7.754, -7.678], [-1.934, -0.036, -7.634], [-5.864, -3.906, -7.608], [-1.962, -3.964, -7.416], [-7.855, -7.826, -6.293], [-7.783, -3.926, -6.186], [-3.921, -7.822, -6.274], [-3.965, -3.918, -6.174], [-3.904, -0.015, -6.256], [0.046, -0.008, -6.269], [-7.841, -5.881, -4.852], [-7.841, -1.96, -4.852], [-3.921, -5.881, -4.852], [-3.921, -1.96, -4.852], [-7.841, -9.802, -4.852], [-3.921, -9.802, -4.852], [-5.881, -9.802, -3.465], [-5.881, -5.881, -3.465], [-9.802, -9.802, -3.465], [-1.96, -5.881, -3.465], [-1.96, -1.96, -3.465], [-5.881, -1.96, -3.465], [-5.881, -7.841, -2.079], [-5.881, -3.921, -2.079], [-9.802, -7.841, -2.079], [-1.96, -3.921, -2.079], [-5.881, -11.762, -2.079], [-9.802, -11.762, -2.079], [-3.921, -11.762, -0.693], [-3.921, -7.841, -0.693], [-7.841, -11.762, -0.693], [-7.841, -7.841, -0.693], [-7.841, -3.921, -0.693], [-3.921, -3.921, -0.693], [-3.921, -9.802, 0.693], [-3.921, -5.881, 0.693], [-7.841, -9.802, 0.693], [-7.841, -5.881, 0.693], [-7.841, -1.96, 0.693], [-3.921, -1.96, 0.693], [-5.881, -1.96, 2.079], [-9.802, -9.802, 2.079], [-1.96, -1.96, 2.079], [-5.881, -9.802, 2.079], [-5.881, -5.881, 2.079], [-1.96, -5.881, 2.079], [-9.802, -11.762, 3.465], [-9.802, -7.841, 3.465], [-5.881, -11.762, 3.465], [-5.881, -7.841, 3.465], [-5.881, -3.921, 3.465], [-1.96, -3.921, 3.465], [-3.921, -3.921, 4.852], [-7.841, -11.762, 4.852], [-7.841, -3.921, 4.852], [-3.921, -11.762, 4.852], [-3.921, -7.841, 4.852], [-7.841, -7.841, 4.852], [-3.936, -1.957, 6.25], [-7.832, -9.808, 6.243], [-7.825, -1.959, 6.234], [-3.931, -9.805, 6.242], [-3.922, -5.882, 6.246], [-7.837, -5.876, 6.237], [-1.948, -1.917, 7.597], [-9.803, -9.858, 7.613], [-9.792, -5.883, 7.622], [-5.886, -5.86, 7.643], [-5.882, -9.764, 7.656], [-5.894, -2.002, 7.671], [-9.829, -7.899, 8.957], [-1.972, -3.871, 8.949], [-5.838, -11.732, 9.023], [-5.88, -0.045, 9.052], [-5.906, -7.792, 9.055], [-5.887, -3.948, 9.109], [-3.904, -7.769, 10.374], [-3.879, -0.071, 10.398], [-7.919, -7.834, 10.403], [-3.848, -3.916, 10.418], [-7.931, -3.965, 10.422], [-11.752, -11.734, 10.478], [-3.382, -5.856, 11.753], [-7.891, -9.91, 11.788], [-3.928, -9.688, 11.808], [-8.636, -5.907, 11.744], [-3.757, -1.975, 11.879], [-7.963, -1.939, 11.878], [-5.795, -1.91, 13.177], [-5.833, -9.995, 13.301], [-5.334, -5.945, 13.221], [-9.848, -9.557, 13.417], [-7.44, -7.73, 13.37], [-7.461, -4.16, 13.472], [-1.95, -1.925, 13.717], [-10.821, -11.719, 14.007], [-8.07, -11.254, 14.641], [-4.136, -3.86, 14.665], [-4.195, -8.205, 14.658], [-5.249, -11.565, 14.977], [-8.366, -6.072, 15.258], [-7.985, -1.823, 15.385], [-9.334, -8.306, 15.41], [-1.499, -3.788, 15.5], [-5.771, -6.156, 15.502], [-5.642, -1.602, 15.543], [-6.871, -8.595, 16.46], [-2.954, -6.164, 16.625], [-2.882, -1.598, 16.599], [-10.708, -10.848, 16.592], [-6.8, -3.953, 16.69], [-8.125, -10.992, 17.276], [-4.225, -8.524, 17.304], [-4.224, -3.885, 17.361], [-8.167, -6.23, 17.537], [-8.117, -1.526, 17.59], [-5.52, -1.52, 18.409], [-5.532, -10.928, 18.264], [-9.453, -8.558, 18.354], [-5.567, -6.28, 18.394], [-1.628, -3.879, 18.445], [-10.771, -10.914, 19.204], [-6.868, -8.602, 19.175], [-2.956, -6.226, 19.256], [-6.872, -3.888, 19.302], [-2.919, -1.516, 19.23], [-4.28, -3.885, 20.168], [-8.166, -1.493, 20.252], [-8.15, -10.923, 20.117], [-4.265, -8.608, 20.141], [-8.189, -6.243, 20.256], [-5.552, -1.515, 21.094], [-5.561, -10.922, 21.022], [-9.506, -8.59, 21.075], [-5.603, -6.251, 21.097], [-1.672, -3.866, 21.077], [-3.02, -6.263, 21.93], [-6.871, -3.874, 21.977], [-2.975, -1.504, 21.927], [-10.763, -10.906, 21.92], [-6.909, -8.602, 21.925], [-4.305, -3.9, 22.928], [-8.168, -1.507, 22.928], [-8.17, -10.929, 22.958], [-4.323, -8.604, 22.966], [-8.267, -6.22, 22.982]]}}, {"contact_face": "(110)", "contact_strains_percent": [6.3, 0.2], "area_angstrom2": 92.2, "formula": "Ge55Ru32Sc36Si57", "electron_barrier_eV": 0.38, "hole_barrier_eV": 0.65, "interface_energy_J_per_m2": -0.45, "rough_electron_barriers_at_the_semiconductors_upper_and_lower_faces_from_the_field_in_its_middle_eV": [0.61, 0.16], "k_mesh": [6, 2, 1], "largest_force_eV_per_angstrom": 0.075, "relaxation_settled": true, "thickest_mixed_layer_angstrom": 3.0, "contact_atoms": 68, "contact_atoms_over_3.6_angstrom_from_the_semiconductors": 26, "structure_from_the_learned_potential": {"lattice_angstrom": [[3.921, 3.921, 0.0], [-11.762, 11.762, 0.0], [-6.039, 2.779, 37.673]], "species": ["Sc", "Sc", "Sc", "Sc", "Sc", "Sc", "Ru", "Ru", "Ru", "Ru", "Ru", "Ru", "Ge", "Si", "Ge", "Si", "Sc", "Sc", "Ru", "Sc", "Sc", "Ru", "Ru", "Ge", "Ru", "Ge", "Ge", "Si", "Ge", "Ge", "Sc", "Sc", "Sc", "Si", "Si", "Si", "Si", "Si", "Si", "Ge", "Ge", "Ge", "Ge", "Ge", "Ge", "Si", "Si", "Si", "Si", "Si", "Si", "Ge", "Ge", "Ge", "Ge", "Ge", "Ge", "Si", "Si", "Si", "Si", "Si", "Si", "Ge", "Ge", "Ge", "Ge", "Ge", "Ge", "Si", "Si", "Si", "Si", "Si", "Si", "Ge", "Ge", "Ge", "Ge", "Ge", "Ge", "Si", "Si", "Si", "Si", "Si", "Si", "Ge", "Ge", "Ge", "Ge", "Ge", "Ge", "Si", "Si", "Si", "Si", "Si", "Si", "Ge", "Ge", "Ge", "Ge", "Ge", "Ge", "Si", "Si", "Si", "Si", "Si", "Si", "Ge", "Ge", "Ge", "Ge", "Ge", "Ge", "Si", "Si", "Si", "Si", "Si", "Si", "Ge", "Ge", "Ge", "Si", "Sc", "Ru", "Si", "Ru", "Si", "Sc", "Ru", "Sc", "Ge", "Sc", "Sc", "Ru", "Si", "Ge", "Ge", "Si", "Si", "Ru", "Ru", "Ru", "Ru", "Ru", "Sc", "Sc", "Ru", "Sc", "Sc", "Sc", "Sc", "Ru", "Ru", "Ru", "Ru", "Ru", "Ru", "Sc", "Sc", "Sc", "Sc", "Sc", "Sc", "Ru", "Ru", "Ru", "Ru", "Ru", "Ru", "Sc", "Sc", "Sc", "Sc", "Sc", "Sc"], "cartesian_positions_angstrom": [[-8.997, 12.969, -15.0], [0.024, 6.606, -15.052], [-6.712, 7.71, -15.043], [-3.246, 7.099, -14.979], [-0.638, 1.891, -14.894], [-5.889, 12.221, -14.84], [-1.353, 9.142, -14.835], [1.218, 3.92, -14.774], [-7.867, 10.292, -14.682], [-4.582, 9.555, -14.691], [-7.158, 15.014, -14.609], [-1.892, 4.572, -14.563], [-3.871, 4.765, -13.019], [-0.081, 4.923, -12.961], [-5.211, 7.528, -12.915], [-10.368, 12.796, -12.772], [2.7, 3.646, -12.706], [-6.244, 10.142, -12.557], [-4.038, 11.765, -12.531], [-2.91, 9.2, -12.551], [-9.449, 10.254, -12.503], [-7.91, 12.626, -12.437], [-0.151, 2.712, -12.341], [-2.394, 2.452, -11.624], [-2.082, 4.988, -11.479], [-3.819, 6.786, -10.811], [-7.764, 14.4, -10.496], [-4.011, 10.571, -10.389], [-7.83, 9.052, -10.343], [0.051, 1.353, -10.28], [0.13, 4.21, -10.092], [-7.805, 11.784, -9.992], [-0.117, 7.748, -9.922], [-5.846, 6.003, -9.364], [-1.964, 5.753, -9.178], [-5.806, 9.815, -9.083], [-9.781, 9.87, -9.059], [-9.707, 13.753, -9.038], [-1.933, 1.984, -8.954], [-2.02, 7.874, -7.802], [-5.804, 7.81, -7.714], [-5.917, 11.777, -7.616], [-1.978, 3.952, -7.553], [-9.749, 11.806, -7.568], [1.916, 3.925, -7.559], [-7.794, 7.846, -6.301], [-7.823, 11.765, -6.189], [-0.083, 7.84, -6.274], [-3.898, 7.844, -6.281], [0.001, 0.002, -6.25], [-0.023, 3.917, -6.189], [-7.841, 9.802, -4.852], [-7.841, 13.722, -4.852], [-3.921, 5.881, -4.852], [-3.921, 9.802, -4.852], [0.0, 1.96, -4.852], [0.0, 5.881, -4.852], [-5.881, 5.881, -3.465], [-5.881, 9.802, -3.465], [1.96, 5.881, -3.465], [-1.96, 5.881, -3.465], [-9.802, 9.802, -3.465], [1.96, 1.96, -3.465], [-5.881, 7.841, -2.079], [-5.881, 11.762, -2.079], [-1.96, 3.921, -2.079], [-1.96, 7.841, -2.079], [-9.802, 11.762, -2.079], [1.96, 3.921, -2.079], [0.0, 7.841, -0.693], [-3.921, 7.841, -0.693], [0.0, 0.0, -0.693], [0.0, 3.921, -0.693], [-3.921, 11.762, -0.693], [-7.841, 11.762, -0.693], [-3.921, 5.881, 0.693], [-3.921, 9.802, 0.693], [0.0, 1.96, 0.693], [0.0, 5.881, 0.693], [-7.841, 9.802, 0.693], [-7.841, 13.722, 0.693], [1.96, 5.881, 2.079], [-1.96, 5.881, 2.079], [-9.802, 9.802, 2.079], [1.96, 1.96, 2.079], [-5.881, 5.881, 2.079], [-5.881, 9.802, 2.079], [-1.96, 3.921, 3.465], [-1.96, 7.841, 3.465], [-9.802, 11.762, 3.465], [1.96, 3.921, 3.465], [-5.881, 7.841, 3.465], [-5.881, 11.762, 3.465], [0.0, 0.0, 4.852], [0.0, 3.921, 4.852], [-3.921, 11.762, 4.852], [-7.841, 11.762, 4.852], [0.0, 7.841, 4.852], [-3.921, 7.841, 4.852], [-0.042, 1.948, 6.229], [0.023, 5.868, 6.268], [-7.853, 9.806, 6.216], [-7.831, 13.741, 6.253], [-3.89, 5.87, 6.251], [-3.933, 9.805, 6.248], [1.914, 1.948, 7.576], [-1.946, 9.76, 7.616], [-5.924, 9.928, 7.619], [-9.767, 9.88, 7.65], [-1.927, 5.775, 7.673], [1.969, 5.823, 7.706], [-5.974, 7.894, 8.842], [-1.859, 7.756, 9.007], [1.954, 3.818, 9.049], [-9.696, 11.843, 9.042], [-6.022, 11.875, 9.089], [-1.837, 3.833, 9.151], [-4.014, 7.813, 10.135], [-7.768, 15.187, 10.236], [-7.9, 8.094, 10.271], [0.142, 7.595, 10.57], [0.11, 3.693, 10.651], [-7.906, 12.718, 10.632], [-4.175, 9.931, 11.393], [-4.113, 5.877, 11.631], [-0.026, 1.328, 11.829], [-8.007, 9.873, 11.835], [-2.18, 7.848, 12.045], [-6.21, 11.422, 12.012], [0.577, 5.634, 12.07], [-8.993, 12.204, 12.718], [-6.428, 6.451, 13.154], [-6.333, 13.751, 13.588], [2.218, 5.232, 13.725], [-5.427, 9.127, 13.79], [-8.089, 8.139, 13.796], [-0.038, 3.464, 13.859], [-3.36, 3.853, 13.99], [-4.238, 6.508, 13.992], [-7.486, 11.057, 14.029], [-8.936, 14.482, 14.084], [-1.58, 5.986, 14.174], [-10.918, 12.491, 14.165], [-2.801, 8.369, 14.609], [-7.61, 9.59, 15.867], [-1.749, 3.686, 16.052], [-7.13, 14.274, 16.004], [1.449, 3.03, 16.069], [-1.089, 8.146, 16.157], [-6.357, 6.91, 16.131], [-8.98, 12.216, 16.101], [-4.385, 8.816, 16.21], [0.242, 5.604, 16.318], [-5.69, 11.548, 16.206], [-0.574, 1.148, 16.328], [-3.115, 6.182, 16.466], [-4.079, 11.215, 18.292], [-4.773, 6.621, 18.427], [-7.35, 11.867, 18.255], [1.778, 5.283, 18.455], [-10.608, 12.503, 18.332], [-1.422, 5.926, 18.474], [-6.073, 9.244, 18.38], [-2.754, 8.6, 18.464], [-9.312, 9.929, 18.309], [-0.178, 3.341, 18.452], [-8.653, 14.446, 18.359], [-3.421, 3.943, 18.524], [-4.399, 8.951, 20.613], [-1.126, 8.264, 20.669], [-7.685, 9.605, 20.572], [1.422, 2.982, 20.584], [-7.027, 14.095, 20.554], [-1.761, 3.631, 20.65], [-6.378, 6.985, 20.589], [-3.09, 6.318, 20.616], [-5.726, 11.588, 20.47], [-0.484, 1.006, 20.612], [-9.027, 12.149, 20.5], [0.16, 5.581, 20.696]]}, "structure_relaxed_in_r2scan": {"lattice_angstrom": [[3.921, 3.921, 0.0], [-11.762, 11.762, 0.0], [-6.005, 2.709, 37.637]], "species": ["Sc", "Sc", "Sc", "Sc", "Sc", "Sc", "Ru", "Ru", "Ru", "Ru", "Ru", "Ru", "Ge", "Si", "Ge", "Si", "Sc", "Sc", "Ru", "Sc", "Sc", "Ru", "Ru", "Ge", "Ru", "Ge", "Ge", "Si", "Ge", "Ge", "Sc", "Sc", "Sc", "Si", "Si", "Si", "Si", "Si", "Si", "Ge", "Ge", "Ge", "Ge", "Ge", "Ge", "Si", "Si", "Si", "Si", "Si", "Si", "Ge", "Ge", "Ge", "Ge", "Ge", "Ge", "Si", "Si", "Si", "Si", "Si", "Si", "Ge", "Ge", "Ge", "Ge", "Ge", "Ge", "Si", "Si", "Si", "Si", "Si", "Si", "Ge", "Ge", "Ge", "Ge", "Ge", "Ge", "Si", "Si", "Si", "Si", "Si", "Si", "Ge", "Ge", "Ge", "Ge", "Ge", "Ge", "Si", "Si", "Si", "Si", "Si", "Si", "Ge", "Ge", "Ge", "Ge", "Ge", "Ge", "Si", "Si", "Si", "Si", "Si", "Si", "Ge", "Ge", "Ge", "Ge", "Ge", "Ge", "Si", "Si", "Si", "Si", "Si", "Si", "Ge", "Ge", "Ge", "Si", "Sc", "Ru", "Si", "Ru", "Si", "Sc", "Ru", "Sc", "Ge", "Sc", "Sc", "Ru", "Si", "Ge", "Ge", "Si", "Si", "Ru", "Ru", "Ru", "Ru", "Ru", "Sc", "Sc", "Ru", "Sc", "Sc", "Sc", "Sc", "Ru", "Ru", "Ru", "Ru", "Ru", "Ru", "Sc", "Sc", "Sc", "Sc", "Sc", "Sc", "Ru", "Ru", "Ru", "Ru", "Ru", "Ru", "Sc", "Sc", "Sc", "Sc", "Sc", "Sc"], "cartesian_positions_angstrom": [[-9.028, 13.07, -14.968], [-0.094, 6.676, -14.983], [-6.747, 7.757, -15.009], [-3.331, 7.152, -14.969], [-0.629, 2.006, -14.87], [-5.928, 12.263, -14.815], [-1.444, 9.211, -14.84], [1.178, 4.075, -14.729], [-7.904, 10.339, -14.673], [-4.639, 9.614, -14.696], [-7.132, 15.082, -14.576], [-1.99, 4.615, -14.541], [-3.997, 4.919, -12.955], [-0.157, 4.996, -12.851], [-5.283, 7.528, -12.84], [-10.28, 12.795, -12.68], [2.734, 3.681, -12.691], [-6.272, 10.167, -12.539], [-4.06, 11.77, -12.486], [-2.944, 9.189, -12.539], [-9.432, 10.246, -12.469], [-7.87, 12.627, -12.424], [0.007, 2.74, -12.216], [-2.348, 2.768, -12.659], [-2.097, 5.229, -11.472], [-3.925, 6.836, -10.714], [-7.823, 14.345, -10.439], [-4.01, 10.543, -10.355], [-7.854, 9.035, -10.293], [0.029, 1.271, -10.265], [0.028, 4.066, -9.993], [-7.827, 11.734, -9.957], [0.032, 7.511, -10.357], [-5.841, 5.977, -9.316], [-1.93, 5.774, -9.17], [-5.817, 9.8, -9.051], [-9.808, 9.849, -9.012], [-9.762, 13.686, -8.983], [-2.012, 1.94, -9.041], [-1.959, 7.839, -7.831], [-5.801, 7.8, -7.68], [-5.911, 11.76, -7.602], [-1.963, 3.922, -7.59], [-9.752, 11.761, -7.521], [1.912, 3.926, -7.566], [-7.789, 7.845, -6.281], [-7.817, 11.759, -6.168], [-0.053, 7.837, -6.278], [-3.864, 7.845, -6.28], [-0.018, -0.005, -6.229], [-0.03, 3.911, -6.191], [-7.841, 9.802, -4.852], [-7.841, 13.722, -4.852], [-3.921, 5.881, -4.852], [-3.921, 9.802, -4.852], [0.0, 1.96, -4.852], [0.0, 5.881, -4.852], [-5.881, 5.881, -3.465], [-5.881, 9.802, -3.465], [1.96, 5.881, -3.465], [-1.96, 5.881, -3.465], [-9.802, 9.802, -3.465], [1.96, 1.96, -3.465], [-5.881, 7.841, -2.079], [-5.881, 11.762, -2.079], [-1.96, 3.921, -2.079], [-1.96, 7.841, -2.079], [-9.802, 11.762, -2.079], [1.96, 3.921, -2.079], [0.0, 7.841, -0.693], [-3.921, 7.841, -0.693], [0.0, 0.0, -0.693], [0.0, 3.921, -0.693], [-3.921, 11.762, -0.693], [-7.841, 11.762, -0.693], [-3.921, 5.881, 0.693], [-3.921, 9.802, 0.693], [0.0, 1.96, 0.693], [0.0, 5.881, 0.693], [-7.841, 9.802, 0.693], [-7.841, 13.722, 0.693], [1.96, 5.881, 2.079], [-1.96, 5.881, 2.079], [-9.802, 9.802, 2.079], [1.96, 1.96, 2.079], [-5.881, 5.881, 2.079], [-5.881, 9.802, 2.079], [-1.96, 3.921, 3.465], [-1.96, 7.841, 3.465], [-9.802, 11.762, 3.465], [1.96, 3.921, 3.465], [-5.881, 7.841, 3.465], [-5.881, 11.762, 3.465], [0.0, 0.0, 4.852], [0.0, 3.921, 4.852], [-3.921, 11.762, 4.852], [-7.841, 11.762, 4.852], [0.0, 7.841, 4.852], [-3.921, 7.841, 4.852], [-0.025, 1.947, 6.225], [0.025, 5.869, 6.267], [-7.841, 9.807, 6.2], [-7.825, 13.744, 6.253], [-3.889, 5.867, 6.246], [-3.926, 9.808, 6.242], [1.928, 1.934, 7.579], [-1.941, 9.755, 7.605], [-5.914, 9.938, 7.597], [-9.743, 9.899, 7.62], [-1.932, 5.79, 7.668], [1.982, 5.83, 7.686], [-5.97, 7.898, 8.803], [-1.851, 7.764, 9.021], [1.997, 3.825, 9.024], [-9.63, 11.838, 9.066], [-5.992, 11.902, 9.058], [-1.828, 3.836, 9.136], [-4.025, 7.831, 10.104], [-7.721, 15.164, 10.229], [-7.862, 8.068, 10.241], [0.149, 7.58, 10.564], [0.138, 3.683, 10.61], [-7.811, 12.674, 10.642], [-4.202, 9.935, 11.394], [-4.263, 5.872, 11.596], [-0.047, 1.326, 11.8], [-8.044, 9.846, 11.824], [-2.25, 7.835, 12.048], [-6.238, 11.36, 12.092], [0.713, 5.617, 11.972], [-8.979, 12.167, 12.692], [-6.432, 6.492, 13.143], [-6.419, 13.727, 13.515], [2.23, 5.281, 13.693], [-5.427, 9.16, 13.816], [-8.116, 8.158, 13.83], [-0.045, 3.532, 13.802], [-3.35, 3.865, 13.959], [-4.22, 6.553, 13.944], [-7.528, 11.01, 14.034], [-8.975, 14.53, 14.068], [-1.596, 6.032, 14.174], [-10.922, 12.542, 14.108], [-2.836, 8.39, 14.658], [-7.628, 9.615, 15.903], [-1.75, 3.693, 16.071], [-7.17, 14.226, 15.987], [1.39, 2.999, 16.049], [-1.077, 8.15, 16.151], [-6.375, 6.943, 16.154], [-9.029, 12.19, 16.086], [-4.421, 8.865, 16.241], [0.234, 5.612, 16.309], [-5.713, 11.559, 16.195], [-0.608, 1.118, 16.295], [-3.138, 6.189, 16.459], [-4.102, 11.218, 18.31], [-4.786, 6.631, 18.421], [-7.375, 11.868, 18.253], [1.767, 5.274, 18.446], [-10.645, 12.481, 18.318], [-1.44, 5.945, 18.478], [-6.096, 9.264, 18.393], [-2.78, 8.617, 18.456], [-9.326, 9.91, 18.308], [-0.186, 3.329, 18.439], [-8.693, 14.424, 18.334], [-3.413, 3.952, 18.511], [-4.424, 8.956, 20.636], [-1.13, 8.292, 20.657], [-7.71, 9.612, 20.558], [1.414, 2.969, 20.584], [-7.067, 14.091, 20.531], [-1.773, 3.643, 20.647], [-6.409, 7.006, 20.599], [-3.104, 6.353, 20.626], [-5.731, 11.571, 20.487], [-0.512, 0.983, 20.604], [-9.049, 12.137, 20.493], [0.156, 5.582, 20.687]]}}], "notes_on_the_results": {"notes": ["at hole barriers under 0.13 eV the Fermi level is inside r²SCAN's own valence band, whose holes may hold the barrier up", "in all of its cells the two crystals have mixed, so the interface isn't abrupt: the barrier there is that of the mixed layer found, and not of the contact's own crystal and face, and the interface energy includes the heat of that reaction, as far as this thin cell and short search let it go", "the search could add or remove atoms at the chemical potentials given, as if from a reservoir, and the interface energy includes what that gained; had the two crystals been their only source, with pure elements left over, the same cells would give −0.21 J/m², or less if those elements reacted in turn"]}, "run_times": ["structure search with the learned potential PET-MAD, 4 runs (152 to 186 atoms): 551 to 791 s each on 16 vCPUs (AMD EPYC, Intel Xeon).", "r²SCAN relaxation in our DFT code, 3 runs (152 to 186 atoms): 190 to 490 s each on 16 vCPUs (AMD EPYC).", "r²SCAN single point in our DFT code (152 atoms): 1,149 s on 16 vCPUs (AMD EPYC).", "r²SCAN single point in our DFT code, 2 runs (180 to 186 atoms): 104 to 227 s each on 60 vCPUs (AMD EPYC)."]}